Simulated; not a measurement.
{"material": "an amorphous solid of 20.0% Ge, 8.0% Se, 72.0% Te by atoms", "nominal_atomic_percent": {"Ge": 20.0, "Se": 8.0, "Te": 72.0}, "how_its_cells_were_made": "A learned potential (a NEP) cooled 6 melts of about 100 atoms (starting temperature 1200 K) at 0.7 K/ps, under 0.3 GPa, and another, PET-MAD, annealed them. VASP, in r²SCAN+rVV10 without spin, then relaxed each glass's atoms and volume at 0 K. The melts were cooled under a load, which was chosen to bring six trial glasses near their measured densities. So fast a quench leaves more disorder than a real glass has, and the composition may really crystallise or unmix.", "cell": "Number 3 of 6. One cell's values scatter about the glass's.", "atoms_in_the_cell": {"Ge": 20, "Se": 8, "Te": 72}, "structure": {"method": "A learned potential's quench, last relaxed in r²SCAN+rVV10 by our DFT code.", "cubic_cell_side_angstrom": 15.1, "positions_angstrom": {"Ge": [[10.52, 1.08, 0.41], [9.23, 11.52, 2.82], [4.06, 14.27, 0.55], [5.25, 7.99, 11.57], [13.58, 6.59, 7.31], [9.94, 4.45, 7.76], [14.87, 0.76, 13.73], [12.3, 12.59, 12.81], [6.73, 11.86, 5.67], [4.93, 11.79, 12.81], [5.49, 15.04, 7.77], [11.3, 2.12, 3.89], [0.82, 8.7, 1.18], [3.05, 11.9, 7.14], [1.85, 10.61, 3.83], [5.72, 11.57, 9.29], [7.09, 15.02, 2.56], [8.63, 8.6, 4.98], [8.56, 11.73, 11.41], [9.45, 12.3, 0.48]], "Se": [[5.15, 0.5, 5.52], [6.6, 13.18, 11.92], [3.67, 10.76, 11.07], [0.67, 11.01, 1.8], [4.88, 10.37, 7.2], [8.54, 10.36, 6.56], [3.21, 13.17, 13.73], [11.39, 10.67, 3.43]], "Te": [[6.68, 5.85, 12.69], [14.32, 0.47, 4.91], [9.08, 7.23, 12.24], [5.62, 12.85, 2.0], [5.02, 1.51, 15.03], [11.38, 6.21, 0.75], [7.65, 9.47, 2.73], [8.81, 2.28, 6.74], [3.49, 4.13, 12.29], [2.48, 7.3, 12.91], [1.7, 9.97, 12.65], [2.74, 6.66, 8.07], [11.97, 7.3, 9.41], [1.04, 10.53, 8.08], [11.94, 0.08, 2.37], [0.08, 12.35, 10.11], [7.41, 9.59, 10.16], [13.8, 2.54, 0.92], [14.84, 4.89, 10.97], [5.79, 2.17, 9.13], [14.82, 13.17, 13.13], [3.43, 13.86, 8.9], [1.93, 1.94, 2.9], [3.39, 8.16, 0.74], [4.67, 3.18, 5.79], [3.59, 6.16, 5.4], [1.24, 0.67, 6.89], [11.2, 5.74, 13.14], [14.62, 7.61, 10.38], [11.53, 12.08, 6.0], [8.67, 6.62, 8.36], [8.87, 2.97, 3.6], [7.56, 1.15, 11.04], [6.78, 6.05, 2.59], [8.66, 10.42, 13.85], [4.02, 9.38, 3.34], [12.04, 12.37, 0.27], [8.75, 13.66, 4.21], [11.22, 13.2, 8.68], [2.31, 3.2, 14.64], [1.09, 5.01, 4.78], [11.73, 10.32, 9.1], [2.53, 12.95, 4.8], [2.84, 1.86, 10.73], [11.42, 1.27, 6.35], [1.85, 3.37, 7.21], [7.5, 13.38, 7.91], [14.95, 7.31, 3.21], [4.69, 2.43, 2.7], [13.04, 3.98, 3.31], [11.19, 8.14, 4.57], [4.9, 5.95, 9.7], [13.71, 14.35, 9.0], [12.03, 1.32, 13.31], [9.4, 3.38, 0.83], [14.21, 4.08, 8.36], [4.25, 5.35, 1.86], [5.98, 9.94, 14.39], [12.21, 8.85, 0.56], [8.93, 3.48, 11.3], [11.25, 3.34, 9.76], [14.47, 8.33, 14.11], [11.74, 10.19, 11.94], [11.58, 5.35, 5.83], [1.68, 14.57, 1.63], [14.14, 12.79, 5.39], [0.12, 1.68, 11.2], [0.23, 9.22, 5.44], [7.37, 6.4, 5.61], [8.39, 14.67, 0.06], [10.65, 14.4, 11.9], [14.99, 4.75, 14.75]]}}, "density": {"method": "The volume that VASP's r²SCAN+rVV10 gave after the learned potential's quench.", "known_error": "It was about 4% under the measured density in 32 chalcogenide glasses and films.", "g_per_cm3": 5.44}, "thermal_conductivity": {"method": "Calculated by the harmonic theory of Allen and Feldman, in r²SCAN+rVV10 without spin, by our plane-wave PAW DFT code. That relaxed the cell's atoms again at its volume, to 0.003 eV/Å, and found its force constants by perturbation theory, at 300 eV and Γ. They were interpolated to 4×4×4 wavevectors, with the long-ranged forces of the Born charges. A mode's diffusivity sums its couplings to the others by the heat flux, and we gave that sum's delta function a Gaussian's standard deviation of 0.28 meV, which is four spacings of the lower half of the modes. The modes have Bose–Einstein statistics, and the structure is frozen at every temperature. Anharmonicity, the long free paths of sound waves, any electrons' heat and a film's interfaces are left out.", "known_error": "It usually reads low, and it failed its check on changes. For about 35 chalcogenide glasses and films at room temperature, it gave a median of about 0.75 of the measured value, and 0.6 to 1.15 for eight in ten. Most bulk selenides read about 0.7, as did Ge₂Sb₂Te₅, the best-measured film, while one laboratory's films and two Te-rich glasses mostly read high. It followed the changes among bulk Ge–Ga–Se glasses, but among like tellurides it did worse than assuming none. Other temperatures are unchecked, and many such glasses soften or crystallise below 600 K.", "at_300_k_w_per_m_k": 0.135, "along_x_y_and_z_at_300_k_w_per_m_k": [0.123, 0.137, 0.145], "by_temperature_w_per_m_k": {"100 K": 0.127, "150 K": 0.132, "200 K": 0.134, "250 K": 0.135, "300 K": 0.135, "400 K": 0.136, "500 K": 0.136, "600 K": 0.136}}, "dielectric_response": {"method": "Perturbation theory in r²SCAN+rVV10 by our DFT code, on one shifted k-point, with the ions' part from the harmonic modes at Γ. One soft mode can dominate that part in a cell.", "known_error": "These weren't checked against measurements, and defect levels in a quenched cell's gap can inflate them. In 99 chalcogenide cells the electronic constant was a median 6% above that of a method in VASP, and the static one 9%. In this cell, the program warned that the k-points may be too few for this response.", "electronic_dielectric_constant": 17.9, "static_dielectric_constant": 38.3, "mean_born_charges_e": {"Ge": 2.32, "Se": -2.27, "Te": -0.39}}, "run_times": ["r²SCAN+rVV10 relaxation, perturbation theory with a field and Allen–Feldman sums in our DFT code (100 atoms): 3,241 s on 16 vCPUs (AMD EPYC)."]}